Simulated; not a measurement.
{"material": "rutile TiO₂ with 1 Si for Ti in 8 formula units, as a (101) film clamped to the lattice of IrO₂", "wanted": "its permittivity, soft modes and gap, as a capacitor's dielectric", "series": ["rutile TiO₂ with 1 M for Ti in 8 formula units, as a (101) film clamped to the lattice of IrO₂: M changes", "rutile TiO₂ with 1 Si for Ti in 8 formula units, as a (hkl) film clamped to the lattice of IrO₂: the film's plane changes", "rutile TiO₂ with 1 Si for Ti in 8 formula units, as a (101) film clamped to the lattice of an electrode: the electrode changes"], "method": "Plane-wave PAW DFT in VASP 6.6.1 (a patched build, r10), at 0 K and without spin, in a neutral periodic cell, Ti₇SiO₁₆. It has a cutoff of 600 eV, mostly the GW potentials, a correction for Pulay stress, and 16 k-points, moved a quarter of a step off Γ. The learned potential PET-MAD searched for distortions from 33 shaken starts, and PBEsol relaxed its lowest 3 minima and went on from the lowest. Each functional relaxed the atoms and the lattice itself, and went on downhill wherever a vibration at Γ was unstable, alone or with a strain, whose stiffness was taken from the learned potential. So only distortions with this cell's period were tried. The film is a bulk cell with no surfaces, which can stretch and shear out of its plane. Its strain is counted from the stress-free cell's lattice in the same functional, with the shear that its dopants' order gives it, and is positive in tension. The electrode gives only its lattice, which is relaxed in that functional without spin. The misfit is between the two crystals' lattices, each averaged to its ideal phase's symmetry. Force constants are by central differences: along all 69 directions in PBEsol, and along the soft and polar ones (13 in r²SCAN+rVV10 and 12 in the LDA) in the others, with PBEsol's between the rest. Optical permittivities and Born charges are by perturbation theory, which VASP doesn't have for meta-GGAs. So each permittivity that is labelled r²SCAN+rVV10 has that functional's structure and forces, but PBEsol's optical part and Born charges on that structure. For fields of 1 MV/cm, the atoms are relaxed at fixed strain under the field's forces on their zero-field Born charges, with the symmetry that the field leaves. Gaps are on a finer mesh through Γ. A hybrid's is for the r²SCAN+rVV10 structure, as PBEsol's gap there plus the hybrid's change from it on a coarse mesh. The dielectric-dependent hybrid is PBE0 with its share of exact exchange set to 1 over PBEsol's mean optical permittivity there.", "definitions": "Permittivities are relative and at fixed strain, for one domain with classical ions at 0 K, and have no part from moving walls, hopping defects or carriers. a, b and c are the conventional axes of the ideal rutile structure, as this cell deforms them. Where it shears them, values along a, b and c are along the three perpendicular directions that lie nearest to them. A mean is a third of the trace. A numerical range is for every force constant being 0.1 eV/Å² stiffer or softer, and a permittivity is given as over a value where a direction that carries a dipole is too flat to resolve. The permittivity between two fields is the change in electric displacement over the change in field, each applied to the relaxed cell. An axis's soft mode is the lowest transverse vibration that gives at least a tenth of the ions' permittivity along it, or else the one that gives most. Where several give about a tenth, a slight change in the forces can change which that is. Even with no strain, a film's plane can split equal vibrations, and so their share. A negative frequency is an imaginary one. A polar distortion is one that allows a polarisation which the ions on their ideal sites wouldn't, and may be only a dopant's off-centring. Shifts are from the nearest ideal sites, less the anions' mean shift. Their polarisation has no part from the electrons, and includes that of the atoms that move around a dopant or vacancy, which isn't ferroelectricity. Space groups hold within 0.012 Å, and coordinations are Hoppe's effective ones. A cell's framework is the bonds of the cations on Ti's sites, up to 1.3 times each one's mean length. The cell counts as its phase while it keeps most of the ideal framework's bonds, gains few others, and keeps roughly its shape, so it may be tilted, distorted, or rebuilt around a dopant.", "known_errors": ["Against measurements, where the first method is judged by marks that were set beforehand. In these checks alone, a cell with any polar distortion counts as having a 1/ε of 0, since none of the measured crystals is ferroelectric.", "1/ε of rutile, anatase, SnO₂ and GeO₂ at room temperature, in r²SCAN+rVV10, PBEsol and the LDA: 7 values are off by a mean 27%, 31% and 21%, or with signs −23%, −31% and −19% (mark 20%). That misses.", "1/ε of rutile, titanates and BaZrO₃ under 50 K, in r²SCAN+rVV10, PBEsol and the LDA: 6 values are off by a mean 32%, 49% and 31%, or with signs −27%, −49% and −2.7% (mark 20%). That misses.", "1/ε between undoped oxides or their axes, in r²SCAN+rVV10, PBEsol and the LDA: 20 changes are off by 23%, 24% and 26% of their mean size (mark 50%); the sign is right in 20, 20 and 20 of 20 (mark 80%). That passes. Scored again afterwards, with each polar cell's own permittivity: 20 changes are off by 24%, 26% and 26% of their mean size; the sign is right in 20, 19 and 20 of 20.", "1/ε with doping or alloying, in rutile, perovskites and MgO, where Al in rutile has only a sign, in r²SCAN+rVV10, PBEsol and the LDA: 7 changes are off by 132%, 122% and 136% of their mean size (mark 50%); the sign is right in 8, 5 and 7 of 10 (mark 80%). That misses. Scored again afterwards, with each polar cell's own permittivity: 7 changes are off by 62%, 72% and 63% of their mean size; the sign is right in 8, 6 and 7 of 10.", "Anatase's soft mode under strain, with no measurement on strained rutile, in r²SCAN+rVV10, PBEsol and the LDA: 3 changes are off by 113%, 121% and 62% of their mean size (mark 50%); the sign is right in 3, 3 and 3 of 3 (mark 100%). That misses.", "SrTiO₃'s permittivity between ±1 MV/cm at room temperature, from a fit that is probably extrapolated, and which of two directions in rutile a field lowers more, in r²SCAN+rVV10, PBEsol and the LDA: 1 value is off by 39%, 54% and 17%, or with signs 39%, 54% and 17% (mark 30%); the sign is right in 1, 1 and 1 of 1 (mark 100%). That misses.", "Undoped oxides' soft modes at room temperature, in r²SCAN+rVV10, PBEsol and the LDA: 11 values are off by a mean 17%, 27% and 15%, or with signs −14%, −27% and −9% (mark 15%). That misses.", "Lattice constants from rutile to RuO₂, IrO₂ and SnO₂, in r²SCAN+rVV10, PBEsol and the LDA: 6 changes are off by 10%, 17% and 16% of their mean size (mark 20%); the sign is right in 6, 6 and 6 of 6 (mark 100%). That passes.", "Undoped oxides' lattice constants at room temperature, in r²SCAN+rVV10, PBEsol and the LDA: 12 values are off by a mean 0.2%, 0.3% and 1.2%, or with signs −0.2%, −0.3% and −1.2% (mark 0.5%). That passes.", "Undoped oxides' optical permittivity, which for the first method is PBEsol's on its structure, in r²SCAN+rVV10, PBEsol and the LDA: 7 values are off by a mean 15%, 16% and 15%, or with signs 15%, 16% and 15% (mark 10%). That misses.", "Undoped oxides' gaps, mostly optical ones, in HSE06, the dielectric-dependent hybrid, r²SCAN+rVV10, PBEsol and the LDA: 18 values are off by a mean 8%, 6%, 29%, 42% and 40%, or with signs −2.6%, 3.0%, −29%, −42% and −40% (mark 10%); 11 changes are off by 38%, 20%, 38%, 48% and 43% of their mean size (mark 50%); the sign is right in 10, 11, 10, 9 and 10 of 11 (mark 80%). That passes.", "Undoped rutile TiO₂ is much too soft here. Its permittivity in r²SCAN+rVV10 is about 270 along a and 440 along c, against a measured 90 and 167 at room temperature, and 115 and 251 at 4 K (Samara and Peercy). So it probably turns polar too readily with strain or dopants. In PBEsol even the stress-free crystal distorts, by its vibration at (½, ½, ¼), which the real one doesn't.", "A ferroelectric cell's permittivity is that of one frozen domain. So a dopant or strain that makes it more polar can lower it here, and yet raise it at room temperature, by bringing the Curie point nearer. No such permittivity has a check against measurements.", "A finer k-mesh moved a soft mode's force constant by up to 0.1 eV/Å² in rutile, anatase and SrTiO₃, which is about 3% of a permittivity of 100, and 30% of one of 1,000. Equivalent axes can differ by as much. Four cases were repeated whole on finer meshes, which moved their gaps by under 1%.", "In the first 63 repeats in Quantum ESPRESSO, with other potentials, PBEsol's 1/ε differed by a median 3%. Soft crystals differed more: KTaO₃'s permittivity was about 330 here and 2,500 there, and BaO's 109 and 75.", "A doped cell is one arrangement, and not an average over them. So the arrangement, and the cell's shape, can decide the sign of a change, and of a trend with the share.", "The learned potential slightly favours polar forms. Of the first 135 cells that were searched again from another seed, two ended lower, by 1 and 4 meV per formula unit. "], "static_permittivity_normal_to_the_film": {"r²SCAN+rVV10": 114, "PBEsol": 141, "LDA": 114}, "static_permittivity_along_a_b_c": {"r²SCAN+rVV10": [95.6, 82.2, 125], "PBEsol": [99.1, 83.6, 156], "LDA": [90.0, 75.6, 128]}, "mean_static_permittivity": {"r²SCAN+rVV10": 101, "PBEsol": 113, "LDA": 98.0}, "principal_static_permittivities": {"r²SCAN+rVV10": [76.9, 99.5, 127], "PBEsol": [76.0, 105, 157], "LDA": [73.7, 91.0, 129]}, "optical_permittivity_along_a_b_c": {"PBEsol on the r²SCAN+rVV10 structure": [6.82, 6.64, 8.06], "PBEsol": [6.75, 6.56, 8.01], "LDA": [6.89, 6.7, 8.1]}, "normal to the film": {"static_permittivity's_numerical_range": {"r²SCAN+rVV10": [110, 118], "PBEsol": [135, 148], "LDA": [111, 118]}, "permittivity_between_fields_of_±1_MV_per_cm": {"r²SCAN+rVV10": 110, "PBEsol": 129, "LDA": 110}, "polarisation_gained_in_each_field_uC_per_cm2": {"r²SCAN+rVV10": [9.65, 9.65], "PBEsol": [11.32, 11.32], "LDA": [9.69, 9.69]}, "energy_stored_in_each_field_J_per_cm3": {"r²SCAN+rVV10": [4.73, 4.73], "PBEsol": [5.37, 5.37], "LDA": [4.74, 4.74]}}, "soft_mode_along_a_b_c_per_cm": {"r²SCAN+rVV10": [167, 180, 122], "PBEsol": [77, 77, 111], "LDA": [159, 159, 122]}, "its_share_of_the_ions'_permittivity": {"r²SCAN+rVV10": [0.51, 0.66, 0.41], "PBEsol": [0.13, 0.11, 0.49], "LDA": [0.38, 0.2, 0.42]}, "the_cell's_lowest_and_highest_optical_vibration_per_cm": {"PBEsol": [71, 814]}, "gap_eV": {"r²SCAN+rVV10": 2.23, "PBEsol": 1.88, "LDA": 1.84, "HSE06": 3.44, "dielectric-dependent hybrid": 3.14}, "dielectric-dependent_hybrid's_share_of_exact_exchange": 0.139, "space_group": {"r²SCAN+rVV10": "P-1", "PBEsol": "P-1", "LDA": "P-1"}, "a_b_c_A": {"r²SCAN+rVV10": [4.602, 4.474, 2.924], "PBEsol": [4.608, 4.472, 2.918], "LDA": [4.573, 4.44, 2.897]}, "angles_deg": {"r²SCAN+rVV10": [90.0, 90.5, 89.9], "PBEsol": [90.0, 90.3, 89.8], "LDA": [90.0, 90.5, 89.9]}, "volume_per_formula_unit_A3": {"r²SCAN+rVV10": 30.1, "PBEsol": 30.07, "LDA": 29.41}, "mean_polar_shift_of_Ti_along_a_b_c_A": {"r²SCAN+rVV10": [0.0, 0.0, 0.0], "PBEsol": [0.0, 0.0, 0.0], "LDA": [0.0, 0.0, 0.0]}, "as_a_film": {"normal_along_a_b_c": [0.54, 0.0, 0.84], "electrode's_a_c_A": {"r²SCAN+rVV10": [4.474, 3.161], "PBEsol": [4.472, 3.154], "LDA": [4.44, 3.14]}, "strain_of_a_c_that_sets_the_plane_percent": {"r²SCAN+rVV10": [-1.44, 8.2], "PBEsol": [-1.72, 8.28], "LDA": [-1.48, 8.46]}, "mean_stress_in_the_plane_GPa": {"r²SCAN+rVV10": 0.4, "PBEsol": -0.4, "LDA": 0.6}, "energy_over_the_stress-free_cell_meV_per_formula_unit": {"r²SCAN+rVV10": 4.4, "PBEsol": 4.4, "LDA": 4.4}}, "what_explains_them_in_r²SCAN+rVV10": {"by_element": {"Ti": {"mean_bond_A": 1.945, "shortest_bond_A": 1.875, "coordination": 5.8, "largest_shift_A": 0.15, "mean_PBEsol_born_charge_along_a_b_c_e": [6.02, 5.78, 7.22]}, "Si": {"mean_bond_A": 1.807, "shortest_bond_A": 1.779, "coordination": 5.9, "largest_shift_A": 0.0, "mean_PBEsol_born_charge_along_a_b_c_e": [4.77, 4.64, 5.33]}, "O": {"largest_shift_A": 0.16, "mean_PBEsol_born_charge_along_a_b_c_e": [-2.93, -2.82, -3.49]}}, "framework's_bonds": {"ideal": 48, "lost": 0, "new": 0}, "valence_edge": {"over_the_mean_potential_at_the_oxygen_cores_eV": 122.86, "elements'_shares": {"O": 0.97}}, "conduction_edge": {"over_the_mean_potential_at_the_oxygen_cores_eV": 125.1, "elements'_shares": {"Ti": 0.95, "O": 0.05}}}, "changes": {"from": "rutile TiO₂ with 1 Si for Ti in 8 formula units, stress-free", "1000 over the mean static permittivity": {"r²SCAN+rVV10": -0.5, "PBEsol": -0.3, "LDA": -0.4, "methods_agree_on_the_sign": "too close to tell"}, "the gap, in eV": {"r²SCAN+rVV10": 0.01, "PBEsol": 0.02, "LDA": 0.03, "HSE06": 0.01, "dielectric-dependent hybrid": 0.0, "methods_agree_on_the_sign": "too close to tell"}}, "r²SCAN+rVV10_structure": {"cell_A": [[4.604, 4.476, -0.233], [4.588, -4.471, -0.239], [-4.845, 0.005, -5.608]], "fractional_positions": {"Ti": "0.3938 0.8703 0.7431; 0.8562 0.3797 0.7569; 0.2362 0.2479 0.4971; 0.6250 0.1250 0.2500; 0.0138 0.0021 0.0029; 0.7666 0.7489 0.4972; 0.4834 0.5011 0.0028", "Si": "0.1250 0.6250 0.2500", "O": "0.3834 0.1807 0.7526; 0.3701 0.5713 0.7516; 0.0515 0.7438 0.4761; 0.4235 0.7309 0.4748; 0.1198 0.3309 0.2498; 0.1302 0.9191 0.2502; 0.1985 0.5062 0.0239; 0.8666 0.0693 0.7474; 0.8799 0.6787 0.7484; 0.5529 0.2580 0.5023; 0.9462 0.2462 0.5055; 0.6328 0.4275 0.2506; 0.3038 0.0038 0.9945; 0.6971 0.9920 0.9977; 0.6172 0.8225 0.2494; 0.8265 0.5191 0.0252"}}, "run_times": ["a search with the learned potential PET-MAD, 3 runs (12 to 24 atoms): 35 to 127 s each on 16 vCPUs (AMD EPYC, Intel Xeon).", "PBEsol relaxation in VASP, 8 runs (12 to 24 atoms): 188 to 534 s each on 16 vCPUs (AMD EPYC).", "PBEsol forces on displaced atoms in VASP, 10 runs (24 atoms): 562 to 1,045 s each on 16 vCPUs (AMD EPYC, Intel Xeon).", "r²SCAN+rVV10 relaxation in VASP, 3 runs (12 to 24 atoms): 950 to 1,276 s each on 16 vCPUs (AMD EPYC).", "PBEsol permittivity and Born charges by perturbation theory in VASP, 3 runs (24 atoms): 1,007 to 1,327 s each on 16 vCPUs (AMD EPYC, Intel Xeon).", "r²SCAN+rVV10 forces on displaced atoms in VASP, 12 runs (24 atoms): 461 to 994 s each on 16 vCPUs (AMD EPYC, Intel Xeon).", "r²SCAN+rVV10 relaxation under constant forces in VASP (24 atoms): 1,289 s on 16 vCPUs (AMD EPYC).", "r²SCAN+rVV10 levels on a fine mesh in VASP (24 atoms): 585 s on 16 vCPUs (AMD EPYC).", "PBEsol relaxation under constant forces in VASP (24 atoms): 219 s on 16 vCPUs (AMD EPYC).", "PBEsol levels on a fine mesh in VASP, 3 runs (24 atoms): 146 to 270 s each on 16 vCPUs (AMD EPYC, Intel Xeon).", "LDA relaxation in VASP, 3 runs (12 to 24 atoms): 269 to 609 s each on 16 vCPUs (AMD EPYC, Intel Xeon).", "LDA forces on displaced atoms in VASP, 6 runs (24 atoms): 193 to 570 s each on 16 vCPUs (AMD EPYC, Intel Xeon).", "LDA permittivity and Born charges by perturbation theory in VASP (24 atoms): 852 s on 16 vCPUs (AMD EPYC).", "LDA relaxation under constant forces in VASP (24 atoms): 312 s on 16 vCPUs (AMD EPYC).", "LDA levels on a fine mesh in VASP (24 atoms): 268 s on 16 vCPUs (AMD EPYC).", "HSE06 single point in VASP, 2 runs (24 atoms): 567 to 583 s each on 32 vCPUs (AMD EPYC, Intel Xeon).", "dielectric-dependent hybrid single point in VASP (24 atoms): 510 s on 32 vCPUs (AMD EPYC)."]}